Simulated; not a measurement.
{"molecule": "CH2FCl", "what": "The cross section and rate for the ionisation of chlorofluoromethane by electrons, with its polarisability, in the gas", "formula": "CH2ClF", "about": "Each species is calculated as one molecule in vacuum, in its lowest form found. Molecules are chosen to fill series, and some have never been made.", "series": ["The ions of MH2FCl, in the gas", "The ions of CFClX2, in the gas", "The ions of CH2ClX, in the gas", "The ions of CH2FX, in the gas", "The ions of CHₙFCl, in the gas"], "method": {"structure": "The lowest form found of the neutral, a singlet, from starts that the learned potential OrbMol-v2 proposed. It was relaxed in ωB97X-D3(BJ), in PySCF.", "cross_section": "The binary-encounter-Bethe (BEB) model of Kim and Rudd (Phys. Rev. A 50, 3954), a formula with no fitted constant, on the binding and kinetic energies of Hartree–Fock orbitals from PySCF 2.15.1. Those are in def2-TZVP. The level with the largest share (95%) of the orbital that ωB97X-D3(BJ)'s ion lacks is moved to ωB97M-V's vertical ionisation energy, as is any that lies above that, and the others keep Hartree–Fock's energies, which are often too deep. The rates depend strongly on those levels, so they're rougher than the peak. It's the total over all the ions that a collision gives, but leaves out excitation followed by autoionisation. Orbitals of like energies are listed together. Atoms beyond Ne have that basis uncontracted, and SBKJC core potentials, after Huo and Kim (Chem. Phys. Lett. 319, 576). Ionisation from those cores is left out.", "on_G₀W₀'s_levels": "The same sum, on ωB97X-D3(BJ)'s orbitals in that basis, with their binding energies from PySCF's G₀W₀ (density-fitted, by analytic continuation), and with no level moved. Each estimates a band of the photoelectron spectrum, without spin–orbit coupling, though beyond about 20 eV a real band often breaks up into satellites. Levels that DFT puts deeper than 40 eV only keep DFT's energies, and are marked so. A level's make-up is Löwdin's, in the free atoms' orbitals.", "dipole_and_polarisability": "ωB97M-V without its VV10 term, in PySCF, with all electrons in x2c-TZVPPall and diffuse functions. The polarisability is the electronic part alone, from the dipole in small static fields."}, "checks_against_measurements": ["On 13 measured peak cross sections of main-group molecules (etchants, CO2 and halides of Si, Ga, Ge and Sn), BEB on Hartree–Fock's levels is off by a mean of 1.54 Å² (20.6%), and it misses the limits that were set beforehand (20% in values, 50% in their differences, and 85% of those with the right sign). Its mean signed error is -9.8%, and its largest is 3.71 Å². Its differences between related molecules are 38% off, and 10 of the 11 that are clearly not zero have the right sign. On those 13, BEB on G₀W₀'s levels is off by 22.7%, and misses the limits too. On 7 more (alcohols, oxides of nitrogen and C2H2), which are too few to judge, the two are off by 12.5% and 20.6%, or 16.1% and 19.5% with a rough value for SiMe4.", "The rates, and the cross sections away from the peak, aren't checked.", "On 240 measured photoelectron bands up to 20 eV, of 50 small closed-shell molecules with no metal (matched in order), G₀W₀ is off by a mean of 0.24 eV (1.6%) and at most 1.0 eV, which passes the limit of 3% that was set beforehand. On 58 measured first bands of closed shells, many with heavy atoms, G₀W₀ is off by a mean of 0.15 eV (1.3%) and at most 0.5 eV, which passes the limit of 3% that was set beforehand. Radicals' aren't checked.", "On 16 measured polarisabilities (of hydrides, halides, three metallocenes and OsO4), ωB97M-V is off by a mean of 0.31 Å³ (3.6%), which passes the limit of 6% that was set beforehand, as do its trends. Its mean signed error is -2.2%, and its largest is 0.93 Å³. Its differences between related molecules are 11% off, and 23 of the 23 that are clearly not zero have the right sign."], "vertical_ionisation_energy_eV": {"ωB97M-V": 11.71, "PBE0-D3(BJ)": 11.58, "r²SCAN-D4": 11.42, "B2GP-PLYP-D3(BJ)": 11.77, "CCSD(T)": 11.84}, "Hartree–Fock_orbitals_[binding_eV,kinetic_eV,electrons]": [[12.3, 26.8, 2, "moved to the ionisation energy"], [12.8, 26.2, 2], [14.8, 44.5, 2], [16.0, 57.3, 2], [18.9, 66.8, 2], [19.9, 64.4, 2], [20.3, 55.3, 2], [25.3, 45.3, 2], [31.2, 22.3, 2], [44.3, 99.8, 2], [309.9, 436.2, 2], [716.0, 1013.4, 2]], "BEB_cross_section_Å²": {"12 eV": 0.0281, "15 eV": 0.521, "20 eV": 1.67, "30 eV": 3.68, "50 eV": 5.62, "70 eV": 6.2, "100 eV": 6.24, "200 eV": 5.19, "500 eV": 3.16, "1000 eV": 1.95}, "its_peak": {"eV": 86, "Å²": 6.29}, "BEB_rate_coefficient_for_Maxwellian_electrons_m³_per_s": {"kT = 2 eV": {"value": 7e-17, "with_the_methods'_highest_and_lowest_ionisation_energies": [6.6e-17, 7.8e-17]}, "kT = 3 eV": {"value": 7.4e-16, "with_the_methods'_highest_and_lowest_ionisation_energies": [7.2e-16, 8e-16]}, "kT = 5 eV": {"value": 5.9e-15, "with_the_methods'_highest_and_lowest_ionisation_energies": [5.8e-15, 6.2e-15]}, "kT = 10 eV": {"value": 3.6e-14, "with_the_methods'_highest_and_lowest_ionisation_energies": [3.6e-14, 3.7e-14]}}, "on_G₀W₀'s_levels": {"G₀W₀_levels_[binding_eV,kinetic_eV,electrons,make-up]": [[11.9, 28.7, 2, "83% Cl 3p"], [12.3, 28.0, 2, "93% Cl 3p"], [14.0, 59.0, 2, "47% F 2p, 32% Cl 3p"], [14.5, 67.8, 2, "63% F 2p"], [17.2, 55.5, 2, "48% F 2p, 25% Cl 3p"], [18.3, 63.8, 2, "56% F 2p, 23% C 2p"], [18.4, 43.7, 2, "45% C 2p, 31% F 2p"], [22.8, 46.2, 2, "26% C 2s, 20% Cl 3s"], [26.6, 23.0, 2, "62% Cl 3s"], [38.4, 98.9, 2, "78% F 2s"], [283.5, 435.7, 2, "100% C 1s", "DFT's"], [674.2, 1012.8, 2, "100% F 1s", "DFT's"]], "BEB_cross_section_Å²": {"12 eV": 0.00981, "15 eV": 0.588, "20 eV": 1.89, "30 eV": 4.12, "50 eV": 6.22, "70 eV": 6.83, "100 eV": 6.84, "200 eV": 5.66, "500 eV": 3.44, "1000 eV": 2.11}, "its_peak": {"eV": 84, "Å²": 6.91}, "BEB_rate_coefficient_for_Maxwellian_electrons_m³_per_s": {"kT = 2 eV": 7.6e-17, "kT = 3 eV": 8.2e-16, "kT = 5 eV": 6.6e-15, "kT = 10 eV": 4e-14}, "agreement": "Its first level, at 11.89 eV, is 2% above ωB97M-V's vertical ionisation energy. Its peak is 10% above that on Hartree–Fock's levels, and its rate at kT = 3 eV is 11% above theirs."}, "in_ωB97M-V": {"dipole_moment_D": 1.8, "mean_polarisability_Å³": 4.56}, "atoms_in_ωB97X-D3(BJ)_Å": "C 0.000 0.000 0.000; H 0.786 -0.613 -0.439; H 0.282 1.049 0.071; F -0.282 -0.469 1.250; Cl -1.427 -0.115 -1.036", "run_times": ["ωB97X-D3(BJ) relaxations of a neutral species, with its vibrations, and its single points in four functionals and with spin–orbit coupling, and its ions at that structure, its Hartree–Fock orbitals and its dipole in small fields, in PySCF (5 atoms): 107 s on 4 vCPUs (AMD EPYC).", "ωB97X-D3(BJ) single points of a neutral and its cation, with the neutral's Hartree–Fock orbitals and G0W0 levels, in PySCF (5 atoms): 19 s on 4 vCPUs (AMD EPYC)."]}